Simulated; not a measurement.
{"formula": "NaAgMoO4", "space_group": "Pnma", "property": "refractive index and optical absorption", "method": {"name": "r²SCAN by independent particles, moved to HSE06's gap, without excitons, local fields, phonons or spin–orbit coupling", "program": "dft", "known_error": "In our tests on 54 crystals with direct gaps over 1.2 eV, it missed the refractive index measured below the gap by 3% on average, while Abbe numbers were about a quarter too high, and absorption near the edge was often only half the measured."}, "notes": ["The onsets share the error of HSE06's gap. In our tests on 25 oxides of early transition metals to which it gave 2 to 4 eV, HSE06 missed the measured gap, mostly an edge of absorption, by 0.4 eV on average, and was usually too wide.", "The remaining notes are on the crystal's structure and ground state.", "r²SCAN puts Cu's and Ag's filled d levels too high, so such a compound's gap is typically 0.8 to 1.5 eV too narrow, and can close."], "structure": {"cell": {"a": 10.315, "b": 7.08, "c": 5.582}, "sites": [["Na", "4a", 0, 0, 0], ["Ag", "4c", 0.1355, 0.25, 0.4987], ["Mo", "4c", 0.3165, 0.25, 0.0143], ["O", "4c", 0.1458, 0.25, 0.0706], ["O", "4c", 0.3561, 0.25, 0.7057], ["O", "8d", 0.1163, 0.5471, 0.6515]], "relaxed_in": "r²SCAN", "starting_structure": "a calculated one from the Open Quantum Materials Database"}, "values": {"refractive_index_at_long_wavelengths": 1.99, "electronic_permittivity": 3.94, "refractive_index_at_589_nm": 2.04, "refractive_index_at_589_nm_by_polarisation": {"along a": 2.0, "along b": 2.1, "along c": 2.03}, "birefringence_at_long_wavelengths": 0.081, "birefringence_at_589_nm": 0.1, "abbe_number": 25, "onset_of_direct_absorption_at_1_per_μm_eV": 4.49, "onset_above_band_gap_eV": 0.57, "onset_of_direct_absorption_at_10_per_μm_eV": 4.63, "direct_absorption_at_589_nm_per_μm": 0, "efficiency_of_an_ideal_solar_cell_0.5_μm_thick_by_direct_absorption_percent": 0.0}, "ground_state": {"method": "r²SCAN", "program": "dft", "energy_above_hull_meV_per_atom": 3, "magnetic_order": "none"}, "notes_on_the_results": {"notes": ["Every transition is moved up by 1.13 eV, which makes the least direct gap 3.99 eV, as in HSE06. The band gap in HSE06 is 3.92 eV, and without phonons nothing is absorbed between the two.", "The transition across r²SCAN's least direct gap, at Γ, is forbidden or nearly so: its Kane energy 2|p|²/m is under 0.01 eV. The first transition at that point whose mean Kane energy is 1 eV or more lies 1.99 eV higher.", "Direct absorption that is under 1 per μm, but can still matter in a thick piece, begins at the least direct gap of 3.99 eV.", "Some polarisation reaches 1 per μm at 4.46 eV, and at 4.55 eV all of them do, a spread of 0.09 eV. By axis, it is first reached at 4.55 eV along a, 4.54 eV along b and 4.46 eV along c.", "Up to 11 eV, the mean ε₂, smoothed, has peaks of 3.6 at 5.0 eV, 4.9 at 6.9 eV, 5.9 at 9.5 eV and 4.3 at 10.3 eV."]}, "run_times": {"this_property": ["HSE06 single point with band energies (28 atoms, 24 k-points, bands at 4 k-points): 57 s on 16 vCPUs (AMD EPYC).", "r²SCAN single point with independent-particle optics, 2 runs (28 atoms, 54 k-points): 61 s (1 k-point for the optics, 65 empty bands) and 20 min (106 empty bands) on 4 vCPUs (AMD EPYC).", "Together these used 99 vCPU-minutes."]}}